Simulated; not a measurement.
{"formula": "K3Ca2US6", "space_group": "C2/m", "property": "band gap", "method": {"name": "HSE06, without phonons or spin–orbit coupling", "program": "dft", "known_error": "We have no test on such magnets, and in our tests on four magnetic dioxides of actinides HSE06 missed the measured gap by 0.3 eV on average."}, "notes": ["The least direct gap is taken within one spin.", "Spin–orbit coupling, which is left out, splits a partly filled f shell, and may change this gap markedly.", "Coordinates of k are in the reciprocal axes of the conventional cell.", "The remaining notes are on the crystal's structure and ground state.", "A partly filled 5f shell has several states in r²SCAN, and a calculation can end in one that is up to 0.1 eV per atom above the lowest, with another gap and another ranking of the magnetic orders.", "The ground state's moments on uranium are the spins alone, without the orbital moments that spin–orbit coupling brings. The real moments on uranium, and their order, may be quite different, or they may vanish.", "r²SCAN puts the filled 5f levels of uranium too high and the empty ones too low, so the real gap may be much wider than r²SCAN's.", "r²SCAN+rVV10 can choose the wrong magnetic order, or give one to a crystal that really has none."], "caution": "The crystal's structure or ground state is in some doubt; see the notes after the results.", "structure": {"cell": {"a": 7.046, "b": 12.196, "c": 7.603, "beta": 107.99}, "sites": [["K", "2a", 0, 0, 0], ["K", "4g", 0, 0.3278, 0], ["Ca", "4h", 0, 0.1662, 0.5], ["U", "2d", 0, 0.5, 0.5], ["S", "4i", 0.2577, 0, 0.7051], ["S", "8j", 0.2241, 0.3439, 0.704]], "relaxed_in": "r²SCAN+rVV10", "starting_structure": "a calculated one from the Alexandria database"}, "values": {"band_gap_eV": 2.97, "gap_type": "indirect", "valence_top_at": "zone-boundary point k = (0.5, 0.5, −0.5)", "conduction_bottom_at": "zone-boundary point k = (0, 0, 0.5)", "least_direct_gap_eV": 3.02, "least_direct_gap_at": "zone-boundary point k = (0.5, 0.5, 0)", "band_gap_with_spin_orbit_eV": null}, "ground_state": {"method": "r²SCAN+rVV10", "program": "dft", "energy_above_hull_meV_per_atom": 0, "band_gap_eV": 1.49, "band_gap_with_spin_orbit_eV": 1.25, "magnetic_order": "ferromagnetic", "kind_of_order_is_decided_in_this_method": false}, "notes_on_the_results": {"notes": ["Both edges belong to the majority spin.", "HSE06 with spin–orbit coupling isn't set up here for magnets. The change that the coupling makes in r²SCAN+rVV10 would leave a gap of 2.72 eV, but what it does to this partly filled shell there needn't hold in HSE06.", "The remaining notes are on the crystal's structure and ground state.", "The magnetic order is undecided, since the lowest states are too close to rank with confidence. The spins lie 7.0 Å or more apart and hardly couple, so they would be paramagnetic at all but the lowest temperatures."]}, "run_times": {"this_property": ["HSE06 single point with band energies, 2 runs (12 atoms, 3×3×3 k-mesh, bands at 6 k-points, spin-polarised): 2.5 to 4.2 min each on 16 vCPUs (Intel Xeon).", "PBEsol+U single point, 2 runs (12 atoms, 8 k-points, spin-polarised): 7 to 8 s each on 4 vCPUs (AMD EPYC).", "PBEsol+U search for the lowest filling of the orbitals (12 atoms, 8 k-points, spin-polarised, light settings): 42 s on 4 vCPUs (AMD EPYC).", "Together these used 1.8 vCPU-hours."]}}